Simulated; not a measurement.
{"material": "amorphous SiO₂/largely crystalline HfO₂ with an oxide layer of 75% Po and 25% Lu", "family": "dipole layers between amorphous silica and largely crystalline hafnia", "design": {"dopant": "Lu", "codopant": "Po", "share": 75}, "added_cations_1e14_per_cm2": {"Lu": 1.81, "Po": 5.44}, "method": "Learned potentials made this structure. NEP89 quenched the two films, and PET-MAD relaxed them, and then, with every mass set to 25 u, melted the middle of the stack at 5000 K, held it at 3200 K for 4.5 ps, cooled it to 1400 K in 9 ps and then to 100 K, and relaxed it. r²SCAN at 500 eV (PAW, Γ point, dipole correction) then relaxed it for up to 12 steps, towards 0.12 eV/Å. Atoms tagged 0 stayed where the potentials put them, and those tagged 2 moved as one body. The undoped stacks' and crystalline oxides' values were calculated beforehand in the DFT code, with the same PAW files. A threshold shift is the vacuum step of a blank, which is the same stack with a layer of HfO₂, less this stack's.", "check_against_measurements": "This method missed its check: for six elements, differences between mean shifts were 0.32 V off, where 0.25 was allowed and predicting no change gives 0.44. That supports a large change's direction, and not its size. The other quantities are unchecked. No measured shift was compared for Lu. No measured shift was compared for Po.", "limits": "There is no silicon channel, gate metal or fixed charge, and the layer was put at the interface by hand. The potentials have no explicit long-range electrostatics. PET-MAD's energies favour large dipoles more than r²SCAN's do, so it probably exaggerates differences between layers. The slab's free faces can set its gap. The melt's height is fixed by an assumed volume for each oxide, which the added thickness mostly repeats.", "note": "This is one small glass. Its step scatters from glass to glass by 0.6 to 1.2 V, depending on the layer, so only the mean of many is a prediction. A state's shares are as the DFT code divides it among the atoms, and another division would give other shares.", "zero_of_the_shifts": "The blank only adds HfO₂ to HfO₂, which should shift nothing, yet its vacuum step lies 0.26 ± 0.05 V from that of the stack with no layer, for an unknown cause. So the zero of these shifts is unsure by about that much, and those from the blank were mostly more negative than the measured ones.", "threshold_shift_of_all_cells_V": {"mean": -0.796, "standard_error": 0.071, "cells": 125, "mean_from_the_stack_with_no_layer": -0.527}, "r2SCAN": {"vacuum_step_hafnia_less_silica_eV": -0.605, "slab_gap_eV": 2.777, "highest_filled_state_shares": {"O": 0.95, "Si": 0.0, "Hf": 0.04, "Lu": 0.0, "Po": 0.0}, "lowest_empty_state_shares": {"O": 0.45, "Si": 0.02, "Hf": 0.01, "Lu": 0.0, "Po": 0.52}, "threshold_shift_V": -1.291, "largest_force_left_eV_per_angstrom": 0.565, "dopants": {"Lu": {"effective_coordination_number": 5.34, "oxygen_bond_angstrom": 2.218, "share_of_its_oxygens_on_Si": 0.33, "share_of_its_oxygens_on_Hf": 0.58}, "Po": {"effective_coordination_number": 4.39, "oxygen_bond_angstrom": 2.13, "share_of_its_oxygens_on_Si": 0.59, "share_of_its_oxygens_on_Hf": 0.32}}, "Si_O_Si_bridges": 39, "oxygens_on_one_Si": 18, "O_O_bonds": 0}, "structure_from_the_learned_potentials": {"cell_angstrom": [10.5, 10.5, 30.0], "elements": "O O O O Si Si O Si Si Si Si O O Si O O O O Si O O O Si O O O Si Si O Si Si Si Si O O O O Si O O O Si O Si O O O O Si O O O O O O Si Si O Si O O O O O Si O O O O Si O O Hf O O O O O O O O O O O O O O Hf O Hf O Hf O O Hf O O O O O Hf Hf O Hf O O O O O Hf O Hf Hf Hf O Hf O Hf O Hf O O O O O O Hf Hf Hf O Hf O O O Hf Hf Hf O O O O Hf Hf O O Lu O O O O Po Lu Po O Po O Po O O O Po O O Po O O O", "tags": "11100110101111110100100100100100010101110111101110000011010011101010010111211112112221122211221212112121222222211222121212121112221211212112111211111111111111111111111", "positions_angstrom": [[1.349, 7.401, 14.905], [4.7, 9.238, 15.561], [9.894, 8.1, 12.169], [1.158, 9.436, 7.54], [10.282, 9.322, 8.346], [7.946, 5.218, 15.602], [1.688, 2.36, 17.088], [3.871, 9.848, 6.854], [2.498, 6.217, 14.851], [7.702, 5.45, 6.805], [3.384, 0.465, 9.6], [3.996, 7.002, 10.941], [0.892, 6.457, 10.65], [4.959, 9.759, 14.061], [5.331, 2.124, 12.186], [1.962, 4.669, 14.951], [6.388, 6.367, 6.606], [0.471, 1.26, 12.01], [8.786, 3.986, 9.199], [4.925, 8.612, 6.684], [10.203, 4.725, 9.12], [4.45, 1.598, 9.176], [5.206, 7.167, 7.367], [9.154, 0.744, 13.933], [5.641, 7.363, 8.932], [8.546, 9.056, 5.766], [3.406, 7.646, 12.299], [4.771, 2.083, 7.662], [7.656, 3.997, 6.071], [1.014, 5.003, 9.963], [1.164, 9.407, 5.928], [3.706, 4.853, 8.262], [9.131, 0.048, 6.169], [4.809, 4.949, 9.478], [3.899, 6.18, 7.327], [8.399, 3.536, 10.672], [9.299, 10.493, 7.799], [8.622, 4.044, 12.206], [4.561, 8.541, 13.016], [6.379, 5.985, 11.338], [9.624, 7.906, 7.885], [9.102, 10.074, 15.155], [2.023, 8.413, 11.874], [10.332, 1.774, 13.419], [3.911, 0.061, 11.085], [0.422, 7.996, 5.52], [1.941, 1.238, 9.824], [6.321, 0.032, 13.86], [5.294, 6.364, 10.194], [3.931, 3.467, 7.43], [6.352, 2.299, 7.53], [4.395, 0.877, 6.619], [0.125, 0.099, 5.462], [2.744, 9.601, 5.669], [7.984, 0.148, 16.125], [1.538, 2.131, 11.144], [9.46, 7.758, 6.25], [8.325, 3.656, 15.468], [7.792, 2.586, 6.876], [8.871, 6.288, 6.03], [7.267, 3.547, 12.951], [8.855, 8.475, 14.694], [7.085, 5.686, 16.878], [8.246, 1.367, 5.887], [4.008, 1.183, 12.274], [8.867, 2.793, 8.088], [1.114, 3.671, 10.909], [2.251, 5.004, 8.961], [7.91, 5.144, 8.411], [0.616, 7.999, 11.121], [3.472, 9.816, 8.442], [0.216, 9.057, 9.907], [4.081, 8.096, 17.036], [0.306, 9.423, 20.704], [1.375, 9.456, 24.535], [3.055, 0.756, 19.072], [5.39, 3.426, 14.688], [0.594, 0.661, 18.917], [5.578, 9.375, 20.56], [6.617, 5.958, 24.537], [3.056, 9.378, 20.852], [3.662, 6.488, 15.961], [1.689, 7.706, 22.718], [9.432, 9.461, 24.485], [9.429, 5.965, 24.492], [8.351, 0.844, 18.913], [3.771, 0.396, 13.676], [5.47, 0.708, 24.106], [4.22, 4.215, 22.525], [8.062, 5.961, 23.016], [5.596, 7.859, 18.358], [4.48, 7.703, 20.388], [4.219, 0.708, 22.52], [6.945, 4.21, 22.722], [7.101, 5.912, 18.916], [6.944, 0.709, 22.721], [3.06, 5.939, 20.859], [4.175, 5.968, 24.483], [5.612, 6.014, 20.371], [0.104, 9.923, 15.804], [5.474, 4.21, 24.109], [4.532, 0.693, 20.402], [6.944, 7.71, 22.724], [4.404, 4.223, 20.391], [1.693, 0.708, 22.718], [9.472, 0.71, 22.531], [9.431, 2.459, 24.486], [6.618, 9.46, 24.538], [1.69, 4.212, 22.712], [2.807, 9.457, 23.002], [4.176, 9.461, 24.475], [9.663, 0.69, 20.411], [1.748, 2.392, 19.28], [0.227, 0.708, 24.113], [9.471, 4.212, 22.533], [5.469, 7.709, 24.11], [1.159, 5.909, 17.124], [0.228, 4.209, 24.113], [0.302, 2.466, 20.695], [0.225, 7.707, 24.116], [0.462, 4.068, 18.723], [1.374, 5.954, 24.536], [8.318, 9.433, 20.825], [1.374, 2.462, 24.529], [4.073, 1.573, 16.281], [3.063, 2.539, 20.893], [6.994, 2.394, 19.107], [2.81, 5.96, 23.004], [8.06, 9.46, 23.014], [4.177, 2.46, 24.474], [9.595, 4.17, 20.395], [6.618, 2.459, 24.533], [8.216, 4.183, 18.908], [0.849, 2.068, 14.635], [8.062, 2.459, 23.012], [1.769, 9.52, 19.261], [2.809, 2.461, 23.0], [5.589, 2.502, 20.626], [8.28, 2.484, 20.881], [9.472, 7.706, 22.532], [8.291, 5.947, 20.825], [1.713, 5.902, 19.173], [9.621, 7.716, 20.381], [4.219, 7.708, 22.522], [7.248, 5.96, 14.29], [7.141, 1.785, 14.99], [9.047, 5.594, 12.259], [2.468, 9.41, 17.208], [5.635, 4.145, 18.703], [3.09, 7.558, 18.86], [4.703, 3.495, 16.744], [7.09, 9.532, 18.982], [2.206, 0.727, 15.876], [5.794, 0.737, 18.839], [5.358, 4.117, 12.763], [9.71, 3.202, 13.016], [8.098, 7.318, 12.889], [2.993, 4.194, 18.892], [0.572, 7.791, 18.817], [2.838, 2.285, 12.102], [10.457, 7.631, 16.385], [0.294, 5.916, 20.559], [3.115, 6.391, 13.338], [0.451, 4.043, 16.298], [8.301, 7.602, 18.799], [6.435, 2.496, 16.957], [9.513, 5.841, 15.645]]}, "structure_after_r2SCAN": {"cell_angstrom": [10.5, 10.5, 30.0], "elements": "O O O O Si Si O Si Si Si Si O O Si O O O O Si O O O Si O O O Si Si O Si Si Si Si O O O O Si O O O Si O Si O O O O Si O O O O O O Si Si O Si O O O O O Si O O O O Si O O Hf O O O O O O O O O O O O O O Hf O Hf O Hf O O Hf O O O O O Hf Hf O Hf O O O O O Hf O Hf Hf Hf O Hf O Hf O Hf O O O O O O Hf Hf Hf O Hf O O O Hf Hf Hf O O O O Hf Hf O O Lu O O O O Po Lu Po O Po O Po O O O Po O O Po O O O", "tags": "11100110101111110100100100100100010101110111101110000011010011101010010111211112112221122211221212112121222222211222121212121112221211212112111211111111111111111111111", "positions_angstrom": [[0.79, 7.119, 14.606], [3.919, 9.057, 15.76], [9.547, 7.992, 11.981], [1.158, 9.436, 7.54], [10.282, 9.322, 8.346], [7.251, 5.138, 15.584], [0.602, 2.022, 16.888], [3.871, 9.848, 6.854], [1.868, 5.882, 14.517], [7.702, 5.45, 6.805], [3.358, 0.473, 9.573], [3.843, 7.021, 10.896], [0.756, 6.472, 10.577], [4.389, 9.459, 14.264], [5.138, 1.771, 12.552], [1.194, 4.431, 14.696], [6.388, 6.367, 6.606], [0.265, 1.331, 11.6], [8.786, 3.986, 9.199], [4.925, 8.612, 6.684], [10.231, 4.638, 9.084], [4.45, 1.598, 9.176], [5.206, 7.167, 7.367], [8.975, 0.308, 13.276], [5.641, 7.363, 8.932], [8.546, 9.056, 5.766], [3.076, 7.445, 12.274], [4.771, 2.083, 7.662], [7.656, 3.997, 6.071], [1.0, 5.028, 9.94], [1.164, 9.407, 5.928], [3.706, 4.853, 8.262], [9.131, 0.048, 6.169], [4.775, 4.954, 9.5], [3.899, 6.18, 7.327], [8.353, 3.585, 10.666], [9.299, 10.493, 7.799], [8.41, 3.939, 12.257], [4.154, 8.19, 13.25], [6.228, 6.02, 11.356], [9.624, 7.906, 7.885], [8.781, 9.994, 14.722], [1.769, 8.356, 11.923], [10.085, 1.489, 13.069], [3.76, -0.054, 11.055], [0.422, 7.996, 5.52], [1.96, 1.334, 9.683], [5.777, -0.307, 14.152], [5.185, 6.407, 10.195], [3.931, 3.467, 7.43], [6.352, 2.299, 7.53], [4.395, 0.877, 6.619], [0.125, 0.099, 5.462], [2.744, 9.601, 5.669], [7.929, 0.454, 15.676], [1.491, 2.175, 11.008], [9.46, 7.758, 6.25], [7.732, 3.6, 15.34], [7.792, 2.586, 6.876], [8.871, 6.288, 6.03], [6.947, 3.443, 12.774], [8.317, 8.41, 14.523], [6.096, 5.302, 16.71], [8.246, 1.367, 5.887], [3.751, 0.917, 12.368], [8.867, 2.793, 8.088], [1.19, 3.758, 10.948], [2.251, 5.004, 8.961], [7.91, 5.144, 8.411], [0.387, 7.982, 11.105], [3.472, 9.816, 8.442], [0.161, 9.1, 9.908], [3.195, 7.61, 16.927], [-0.653, 9.052, 20.557], [0.38, 9.064, 24.366], [2.11, 0.339, 18.702], [4.916, 3.676, 14.437], [-0.362, 0.255, 18.754], [4.593, 9.019, 20.401], [5.623, 5.566, 24.368], [2.092, 9.05, 20.677], [3.064, 6.147, 15.63], [0.695, 7.314, 22.549], [8.438, 9.069, 24.316], [8.434, 5.573, 24.323], [7.385, 0.429, 18.722], [3.282, 0.082, 13.663], [4.475, 0.316, 23.937], [3.225, 3.823, 22.356], [7.067, 5.569, 22.846], [4.706, 7.363, 18.253], [3.551, 7.307, 20.293], [3.225, 0.316, 22.351], [5.95, 3.818, 22.553], [6.151, 5.568, 18.841], [5.95, 0.317, 22.552], [2.097, 5.545, 20.716], [3.181, 5.576, 24.314], [4.66, 5.607, 20.289], [-0.251, 9.738, 15.398], [4.479, 3.818, 23.94], [3.529, 0.334, 20.188], [5.949, 7.318, 22.555], [3.438, 3.818, 20.237], [0.698, 0.316, 22.548], [8.477, 0.317, 22.362], [8.437, 2.067, 24.317], [5.624, 9.068, 24.368], [0.695, 3.82, 22.543], [1.813, 9.065, 22.832], [3.182, 9.068, 24.306], [8.692, 0.323, 20.238], [0.785, 2.029, 19.004], [-0.768, 0.316, 23.943], [8.476, 3.82, 22.363], [4.474, 7.317, 23.941], [0.65, 5.738, 16.953], [-0.767, 3.816, 23.944], [-0.663, 2.144, 20.401], [-0.77, 7.314, 23.947], [-0.48, 3.852, 18.44], [0.379, 5.562, 24.367], [7.354, 9.067, 20.675], [0.38, 2.069, 24.36], [3.175, 1.926, 15.913], [2.089, 2.074, 20.66], [6.056, 2.003, 18.92], [1.815, 5.567, 22.835], [7.065, 9.068, 22.845], [3.182, 2.068, 24.305], [8.632, 3.821, 20.226], [5.624, 2.067, 24.364], [7.265, 3.823, 18.751], [0.688, 1.558, 14.227], [7.067, 2.067, 22.843], [0.802, 9.134, 19.132], [1.814, 2.069, 22.83], [4.624, 2.117, 20.427], [7.316, 2.085, 20.686], [8.477, 7.314, 22.362], [7.316, 5.567, 20.663], [0.799, 5.552, 19.055], [8.675, 7.343, 20.238], [3.224, 7.316, 22.353], [6.798, 6.003, 14.264], [6.532, 1.713, 14.811], [8.84, 5.458, 12.551], [1.402, 8.664, 17.023], [4.709, 3.812, 18.556], [2.224, 7.158, 18.771], [4.168, 3.606, 16.504], [6.112, 9.125, 18.882], [1.581, 0.629, 15.794], [4.825, 0.374, 18.632], [5.03, 3.861, 12.491], [9.4, 2.958, 13.054], [7.744, 7.202, 12.823], [2.044, 3.829, 18.745], [-0.366, 7.416, 18.685], [2.738, 2.155, 12.064], [10.155, 7.624, 16.232], [-0.671, 5.54, 20.415], [2.608, 6.044, 13.045], [-0.384, 4.014, 16.183], [7.342, 7.239, 18.695], [5.681, 2.285, 16.716], [8.713, 5.741, 16.096]]}, "run_times": ["melt and quench of 2 cells with the learned potential PET-MAD, 64 runs (167 atoms): 2,198 to 5,566 s each on 4 vCPUs (AMD EPYC, Intel Xeon).", "r²SCAN relaxation, 126 runs (167 atoms): 464 to 2,508 s each on 16 vCPUs (AMD EPYC, Intel Xeon).", "HSE06 single point, 4 runs (167 atoms): 649 to 1,400 s each on 16 vCPUs (AMD EPYC, Intel Xeon)."]}